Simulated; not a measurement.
{"formula": "Nb2VPt", "space_group": "P4_2/mmc", "property": "plasma frequency and Fermi velocity", "method": {"name": "r²SCAN", "program": "The DFT code and BoltzTraP2 26.3.1", "known_error": "In our tests on 28 metals, its plasma frequencies missed the measured ones by 13% in the median and were mostly too high, most of all in the magnets Fe and FeSn, at 1.7 and 2.6 times the measured."}, "notes": ["BoltzTraP2 interpolated the bands from 384 irreducible k-points. The sums over the Fermi surface are at 300 K, without spin–orbit coupling. The plasma frequency is Drude's, unscreened. All electrons are taken to have one mean free path λ, which isn't calculated. Correlations that make electrons heavier are left out.", "These are the figures of the magnetic order that is given, and can change much with that order.", "The remaining notes are on the crystal's structure and ground state.", "r²SCAN can give a metal moments that are too large, or that the real one lacks, and can choose the wrong order."], "structure": {"cell": {"a": 5.089, "c": 5.068}, "sites": [["Nb", "4j", 0.2506, 0, 0], ["V", "2f", 0.5, 0.5, 0.25], ["Pt", "2c", 0, 0.5, 0]], "relaxed_in": "r²SCAN", "starting_structure": "a calculated one from the Open Quantum Materials Database"}, "values": {"plasma_frequency_eV": 2.68, "rms_fermi_velocity_1e5_m_per_s": 2.09, "resistivity_times_mean_free_path_1e-16_ohm_m2": 16.1, "lowest_plasma_frequency_eV": 2.43, "highest_plasma_frequency_eV": 2.8, "resistivity_times_mean_free_path_along_best_axis_1e-16_ohm_m2": 15.0, "resistivity_times_mean_free_path_along_worst_axis_1e-16_ohm_m2": 19.1}, "ground_state": {"method": "r²SCAN", "program": "dft", "energy_above_hull_meV_per_atom": 24, "magnetic_order": "antiferromagnetic"}, "notes_on_the_results": {"notes": ["The plasma frequency is 2.80 eV in the ab plane and 2.43 along c, with a root mean square of 2.68. On their own k-mesh, these sums have 1.03 states per eV and atom at the Fermi level.", "The resistivity times λ is 15.0 × 10⁻¹⁶ Ω m² in the ab plane and 19.1 along c, with a harmonic mean of 16.1."]}, "run_times": {"this_property": ["r²SCAN single point with band energies, 5 runs (8 atoms, 686 k-points, spin-polarised): from 31 s (bands at 384 k-points) to 87 s (bands at 320 k-points) on 16 vCPUs, summing to 4.2 min.", "BoltzTraP2, band interpolation and Boltzmann transport, 3 runs (8 atoms, 14 bands): from 10 s (70 irreducible k-points) to 12 s (384 irreducible k-points) on 4 vCPUs (Intel Xeon), summing to 32 s.", "Together these used 70 vCPU-minutes."]}}